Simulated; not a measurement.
{"formula": "Mn2Ti3S8", "space_group": "C2/m", "property": "magnetic ground state among collinear orders", "method": {"name": "r²SCAN", "program": "dft", "known_error": "On insulators without a U in our tests, it told rightly whether a magnet has a net moment or is an antiferromagnet in 124 of 135, missed measured ordered moments by 0.4 μB on average, and gave an order to 9 of 22 that really have none. Its competing phases and elements may have used any of our builds. Put on one zero, their energies agreed within 0.13 meV per atom in nine of ten, but about one magnetic run in fifty ended in another state."}, "notes": ["The moments are spins alone, and a site's is that within a sphere whose radius is about 0.4 of its atom's shortest bond."], "caution": "Some of these results are doubtful; see the notes after them.", "values": {"magnetic_order": "antiferromagnetic", "kind_of_order_is_decided_in_this_method": true, "net_moment_μB_per_formula_unit": 0.0, "site_moments_μB": {"Mn": [4.06, -4.06]}, "list_of_orders": [{"order": "the ground state's order (spins opposed in none of the Mn–Mn pairs at 3.63 Å, all at 5.18 Å and none at 6.13 Å)", "energy_meV_per_magnetic_atom": -15.5}, {"order": "spins opposed in none of the Mn–Mn pairs at 3.63 Å, none at 5.18 Å and all at 6.13 Å", "energy_meV_per_magnetic_atom": -14.6}, {"order": "spins opposed in all of the Mn–Mn pairs at 3.63 Å, all at 5.18 Å and none at 6.13 Å", "energy_meV_per_magnetic_atom": -7.0}, {"order": "spins opposed in half of the Mn–Mn pairs at 3.63 Å, none at 5.18 Å and all at 6.13 Å", "energy_meV_per_magnetic_atom": -6.8}, {"order": "parallel spins", "energy_meV_per_magnetic_atom": 0}]}, "structure": {"cell": {"a": 11.615, "b": 7.004, "c": 6.104, "beta": 93.97}, "sites": [["Mn", "4i", 0.2757, 0, 0.9514], ["Ti", "2a", 0, 0, 0], ["Ti", "4h", 0, 0.2544, 0.5], ["S", "4i", 0.117, 0, 0.3425], ["S", "4i", 0.3835, 0, 0.631], ["S", "8j", 0.1235, 0.2396, 0.8445]], "relaxed_in": "r²SCAN", "starting_structure": "a calculated one from the Alexandria database"}, "ground_state": {"method": "r²SCAN", "program": "dft", "energy_above_hull_meV_per_atom": 39}, "notes_on_the_results": {"notes": ["By their coarse meshes of k-points, the list's energies can be several meV off.", "Spins are parallel out to 3.61 Å, and opposed in all of the Mn–Mn pairs at 5.20 Å and in none at 6.10 Å. The spins form alternating (100) layers, 5.8 Å apart.", "This is the lowest state found from 12 collinear starts. The list's distances and energies, per Mn, are from rougher runs with fewer k-points, on the structure relaxed from parallel spins. With the two compared states relaxed and with the full k-points, this state lies 17.2 meV per Mn below parallel spins. The list leaves out further states, from −3.4 up.", "Calculated moments can open a gap as narrow as this crystal's in one that is really a metal, as r²SCAN's do in TaSe₂, though a real gap may also be wider."]}}